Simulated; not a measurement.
{"formula": "TiFeIn5", "space_group": "P4/mmm", "property": "magnetic moments under pressure", "method": {"name": "r²SCAN, from cells of slightly less and more volume with the shape and atoms relaxed, at 0 K", "program": "dft", "known_error": "In our tests of r²SCAN on three strongly magnetic metals, the net moment's fall with pressure was within 12% of the measured one in two of them, but three times too small in YFe₂, and in 29 crystals whose d ln m/d ln V was 1 or more, another meta-GGA found no magnetic order in half, and typically differed by a factor of two in the rest."}, "notes": ["The remaining notes are on the crystal's structure and ground state.", "r²SCAN puts the magnetic metals Cr, Fe and Co too low in energy beside many of their compounds, so one that has been made can seem unstable, most of all where that element is among its competing phases.", "r²SCAN can give a metal moments that are too large, or that the real one lacks, and can choose the wrong order."], "caution": "The crystal's structure or ground state is in some doubt; see the notes after the results.", "structure": {"cell": {"a": 4.463, "c": 7.301}, "sites": [["Ti", "1a", 0, 0, 0], ["Fe", "1b", 0, 0, 0.5], ["In", "1c", 0.5, 0.5, 0], ["In", "4i", 0, 0.5, 0.2927]], "relaxed_in": "r²SCAN", "starting_structure": "a guess, made by putting other elements into a known structure and scaling its cell"}, "values": {"log_moment_slope_with_log_volume": 6.9, "hydrostatic_bulk_modulus_GPa": 67.4}, "ground_state": {"method": "r²SCAN", "program": "dft", "energy_above_hull_meV_per_atom": 130, "magnetic_order": "antiferromagnetic"}, "notes_on_the_results": {"notes": ["With 2% less and more volume (steps of 0.02 in ln V), and the shape and atoms relaxed, in the same magnetic order, the pressure changes by +1.47 and −1.23 GPa, which is a bulk modulus of 67.4 GPa. Each 1% of volume changes a by 0.42% and c by 0.16%.", "The integral of the spin density's size, which is 0.51 μB per atom, changes by −16.28% when squeezed and by +11.31% when stretched, so d ln m/d ln V is 6.90.", "The remaining notes are on the crystal's structure and ground state.", "In its magnetic order, a distortion shifts atoms by up to 0.02 Å, which is averaged out in the structure that is given."]}, "run_times": {"this_property": ["r²SCAN relaxation in a fixed cell, 7 runs (14 atoms, 392 k-points, spin-polarised): from 26 s (2 steps) to 68 s (4 steps) on 16 vCPUs (AMD EPYC), summing to 5.7 min."]}}